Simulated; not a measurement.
{"series": "Single impacts of O on fluorinated monoclinic HfO₂(-111), with 18.3 F per nm², along the normal, aimed at point 1 of an evenly scattered sequence", "what_changes": "the impact's energy", "about": "These values are gathered from the members' own records, and the series may have further members that aren't given here. A pair of members is compared in the methods that have both. The methods disagree on it if two put it in opposite orders, each by more than any stated margin, and it's otherwise too close to tell if one is within that margin. Signs are counted likewise. A percentage is null where the mean size is within the margin. Agreement between methods doesn't show that they're right.", "quantities": [{"quantity": "the share of its energy that the projectile takes away, in %", "methods_and_checks": ["Each value is from one trajectory of a neutral atom into a slab at rest, by Born–Oppenheimer dynamics in VASP in the functional that is named. It hasn't been checked against measurements. The periodic cells are small, which can change what leaves and the damage. Such cells were tested against much larger ones with Ar, on a learned potential. Where either cell lost an atom off its top, both lost as many in about 70%. The counts of broken bonds differed by 28% of their mean. Bonds are judged by distance."], "members": [{"member": "5 eV", "note": "In r²SCAN: The O stays, and once relaxed lies 0.9 Å above the host's top, bonded to 3 Hf and 1 O (1.48 to 2.92 Å). Nothing leaves within 323 fs. Once relaxed, atoms of the slab that have moved by over 1 Å: none. The furthest move is 0.70 Å. Bonds between its remaining atoms that are broken: 2 Hf–O. New ones: none. Its own record lists a doubt.", "r²SCAN": 0.0, "PBEsol": 0.0}, {"member": "25 eV", "note": "In r²SCAN: The O stays, and once relaxed lies 1.6 Å beneath the host's top, bonded to 3 Hf (2.17 to 2.23 Å). Knocked clear, but too slow to get away: F. Once relaxed, atoms of the slab that have moved by over 1 Å: 1 O (it began 1.7 Å beneath the host's top). The furthest move is 2.52 Å. Bonds between its remaining atoms that are broken: 2 Hf–O. New ones: 2 Hf–O (2.11 to 2.35 Å). Its own record lists a doubt.", "r²SCAN": 0.0}]}, {"quantity": "the projectile's greatest depth beneath the host's highest atom, in Å", "methods_and_checks": ["Each value is from one trajectory of a neutral atom into a slab at rest, by Born–Oppenheimer dynamics in VASP in the functional that is named. It hasn't been checked against measurements."], "members": [{"member": "5 eV", "note": "Its own record lists a doubt.", "r²SCAN": -0.15, "PBEsol": -0.43}, {"member": "25 eV", "note": "Its own record lists a doubt.", "r²SCAN": 2.3}]}, {"quantity": "the greatest kinetic energy of any of the slab's atoms, in eV", "methods_and_checks": ["Each value is from one trajectory of a neutral atom into a slab at rest, by Born–Oppenheimer dynamics in VASP in the functional that is named. It hasn't been checked against measurements."], "members": [{"member": "5 eV", "note": "Its own record lists a doubt.", "r²SCAN": 1.29, "PBEsol": 0.99}, {"member": "25 eV", "note": "Its own record lists a doubt.", "r²SCAN": 12.63}]}, {"quantity": "the potential energy at the step with the greatest force on the projectile, in eV", "methods_and_checks": ["Single points in VASP on structures from one r²SCAN trajectory for each member, counted from the slab at rest and the projectile far away. All the methods share those structures, and what an impact leaves is partly chance, so their agreement doesn't make a jump between members a trend. No such energy has been checked against a measurement."], "members": [{"member": "5 eV", "note": "Its own record lists a doubt.", "r²SCAN": 2.62, "r²SCAN+rVV10": 2.44, "PBEsol": 1.65, "RPBE": 3.21}, {"member": "25 eV", "note": "Its own record lists a doubt.", "r²SCAN": 9.34, "r²SCAN+rVV10": 9.16, "PBEsol": 8.12, "RPBE": 10.0}], "agreement": {"margin": 0.2, "all methods": {"on_each_member's_sign": {"agree": 2, "disagree": 0}, "on_each_pair's_order": {"agree": 1, "disagree": 0}}, "r²SCAN+rVV10 against r²SCAN": {"on_each_member's_sign": {"agree": 2, "disagree": 0}, "on_each_pair's_order": {"agree": 1, "disagree": 0}, "mean_difference": -0.18, "mean_absolute_difference_as_percent_of_the_mean_size": 3.0, "mean_absolute_difference_in_changes_between_members_as_percent_of_their_mean_size": 0.0}, "PBEsol against r²SCAN": {"on_each_member's_sign": {"agree": 2, "disagree": 0}, "on_each_pair's_order": {"agree": 1, "disagree": 0}, "mean_difference": -1.1, "mean_absolute_difference_as_percent_of_the_mean_size": 18.3, "mean_absolute_difference_in_changes_between_members_as_percent_of_their_mean_size": 3.7}, "RPBE against r²SCAN": {"on_each_member's_sign": {"agree": 2, "disagree": 0}, "on_each_pair's_order": {"agree": 1, "disagree": 0}, "mean_difference": 0.625, "mean_absolute_difference_as_percent_of_the_mean_size": 10.5, "mean_absolute_difference_in_changes_between_members_as_percent_of_their_mean_size": 1.0}}}]}